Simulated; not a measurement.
{"formula": "Y3Ge4", "space_group": "Cmcm", "property": "Bader charges", "method": {"name": "r²SCAN, with Bader's analysis of the density", "program": "our DFT code", "known_error": "In our tests on over 100 crystals, our DFT code's and VASP's mean charges of an element differed by 0.01 e in the median, and by about 0.3 e at most, in perchlorates, where our DFT code's match a calculation with all the electrons."}, "notes": ["Sites are numbered by element in the order of the structure's list, and are given only where an element's atoms differ by 0.05 e or more.", "A Bader charge is not an oxidation state: in a salt it's usually smaller, and in an alloy it also counts how the atoms share the space.", "Our own script averages the atoms' charges, and gives any maximum of the density on a bond between two like atoms of a non-metal or metalloid to those atoms.", "Electrons between the atoms, as in an electride, count as an atom's unless the density has a maximum there."], "structure": {"cell": {"a": 4.075, "b": 10.672, "c": 14.267}, "sites": [["Y", "4c", 0, 0.0461, 0.25], ["Y", "8f", 0, 0.3309, 0.0965], ["Ge", "4a", 0, 0, 0], ["Ge", "4c", 0, 0.7731, 0.25], ["Ge", "8f", 0, 0.3797, 0.6091]], "relaxed_in": "r²SCAN", "starting_structure": "a calculated one from the Materials Project"}, "values": {"mean_charges_e": {"Y": 1.61, "Ge": -1.21}, "charges_of_unlike_sites_e": {"Ge1": -0.78, "Ge2": -1.38, "Ge3": -1.33}, "mean_basin_volumes_Å3": {"Y": 16.5, "Ge": 26.4}}, "ground_state": {"method": "r²SCAN", "program": "our DFT code", "energy_above_hull_meV_per_atom": 0, "magnetic_order": "none"}, "run_times": {"this_property": ["Our DFT code, r²SCAN single point with Bader charges (14 atoms, 288 k-points): 11 s on 16 vCPUs (AMD EPYC)."]}}